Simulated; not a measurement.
{"formula": "MgIrGe", "space_group": "P4/nmm", "property": "orbital make-up of the electronic states", "method": {"name": "r²SCAN, with Löwdin's projections of the states", "program": "our DFT code", "known_error": "In our tests on 61 crystals, our DFT code and VASP agreed within 0.05 eV on a centre and 1 point on a share nine times in ten, but another choice of orbitals often changes a share by 10 to 60% of itself, and typically moves a centre by 0.1 eV, or by 0.3 for an early metal's d and 0.7 for a metal's p."}, "notes": ["Our DFT code projects the states on free atoms' orbitals, made orthogonal by Löwdin's method, and our own script averages over energy, so counts and shares are approximate.", "A shell's centre is the mean energy of the middle 80% of its filled states, over all its element's atoms, and its marks are the means around their 10% and 90% points. Its count includes its share of the bonds, so a formally empty shell has one too.", "Energies are from the Fermi level, and states are counted down to −12 eV, or −17 for Ge 4s and Ge 4p. A shell may have gaps between its marks, so its centre is a mean and needn't be a level. Weight in a distant band can pull a mark far out, and the centre too.", "Densities of states are of both spins, and are converged to about 5%, except beside narrow peaks and in dips. Those at the Fermi level are averaged over about 0.1 eV, so beside a steep edge they take in its tail.", "The rest of the states lies in shells that aren't named, such as most elements' outer s, or in no orbital, as between the atoms. Most metals' empty p shells aren't projected on, so their neighbours' counts and shares take in part of that weight.", "These states are calculated without spin–orbit coupling, which would split Ir 5d."], "caution": "The crystal's structure or ground state is in some doubt; see the notes after the results.", "structure": {"origin_choice": 2, "cell": {"a": 4.1, "c": 6.115}, "sites": [["Mg", "2c", 0.25, 0.25, 0.3104], ["Ir", "2a", 0.75, 0.25, 0], ["Ge", "2c", 0.25, 0.25, 0.7577]], "relaxed_in": "r²SCAN", "starting_structure": "a calculated one from the Alexandria database"}, "values": {"filled_shells": {"Ir 5d": {"electrons_per_atom": 8.2, "centre_eV": -3.47, "lower_mark_eV": -6.0, "upper_mark_eV": -1.5}, "Ge 4s": {"electrons_per_atom": 1.6, "centre_eV": -9.47, "lower_mark_eV": -11.2, "upper_mark_eV": -3.5}, "Ge 4p": {"electrons_per_atom": 3.4, "centre_eV": -4.04, "lower_mark_eV": -6.6, "upper_mark_eV": -1.1}}, "states_at_the_fermi_level_per_eV_per_atom": 0.41, "mean_states_per_eV_per_atom_in_ranges_from_the_fermi_level": {"−1.5 to 0 eV": 0.29, "−0.3 to 0 eV": 0.41, "0 to 0.3 eV": 0.37, "0 to 1.5 eV": 0.4}, "shares_at_the_fermi_level_percent": {"Ge 4p": 37, "Ir 5d": 32, "Ge 4s": 5, "the rest": 26}, "states_at_the_fermi_level_per_eV_per_atom_of_its_element": {"Ir 5d": 0.4, "Ge 4s": 0.056, "Ge 4p": 0.47}}, "ground_state": {"method": "r²SCAN", "program": "our DFT code", "energy_above_hull_meV_per_atom": 60, "magnetic_order": "none"}, "notes_on_the_results": {"notes": ["Within 1.5 eV of the Fermi level the density of states, per eV and atom and averaged over about 0.1 eV, is highest (0.64) at +1.40 eV. Within 1.5 eV of the Fermi level it is lowest (0.17) at −0.75 eV.", "The remaining notes are on the crystal's structure and ground state.", "The crystal lies 60 meV per atom above another structure of this formula, one from OQMD in space group Pnma."]}, "run_times": {"this_property": ["Our DFT code, r²SCAN single point with density of states (6 atoms, 486 k-points, 2,816-point k-mesh for the density of states): 37 s on 4 vCPUs (Intel Xeon)."]}}